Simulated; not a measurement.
{"formula": "SrMgIn2", "space_group": "Pnma", "property": "optical response and colour of a metal", "method": {"name": "r²SCAN", "program": "dft", "known_error": "In our tests on 21 metals, its reflectance near 633 nm missed the measured one by 4 percentage points in the median, but by 19 to 28 in copper, TiN and AuAl₂, and in an earlier test by 38 in VN."}, "notes": ["The spectrum is that of independent particles, without local fields or spin–orbit coupling. The free electrons' damping isn't calculated, but taken as 0.1 eV. The transitions between bands are smeared by 0.1 eV, and their lifetimes, which would smooth peaks and dips, are left out.", "A reflectance is a flat surface's at normal incidence, and the colour is that of its mirror reflection in daylight. They and ε are means over polarisations. The film is free-standing and has that mean ε, and the sunlight is AM1.5G. The sphere is far smaller than the wavelength, and a value for a range is a mean over photon energy.", "The lowest plasmon is taken as the first energy at which ε₁ rises through zero with an ε₂ under 2, or under 5 if that zero is sharp. The strongest peak of energy loss can lie far higher. Over 8 eV ε₁ often grazes zero, so the plasmon can be many eV wide, and another zero could have counted. Its energy hasn't been tested against measurement."], "structure": {"cell": {"a": 7.824, "b": 4.928, "c": 11.583}, "sites": [["Sr", "4c", 0.214, 0.25, 0.1714], ["Mg", "4c", 0.4549, 0.25, 0.9013], ["In", "4c", 0.0726, 0.25, 0.8501], ["In", "4c", 0.2812, 0.25, 0.4641]], "relaxed_in": "r²SCAN", "starting_structure": "a calculated one from the Alexandria database"}, "values": {"unscreened_plasma_energy_of_free_electrons_eV": 2.54, "least_unscreened_plasma_energy_over_polarisations_eV": 2.22, "polarisation_of_plasmon_and_onset": "along a", "lowest_plasmon_eV": 10.97, "interband_onset_eV": null, "reflectance_percent": {"450 nm": 66, "550 nm": 69, "633 nm": 68, "650 nm": 67}, "permittivity_at_633_nm": {"ε1": -8.3, "ε2": 35}, "interband_ε2": {"0.5 eV": 47, "0.75 eV": 30, "1 eV": 29, "1.25 eV": 38, "1.5 eV": 44, "2 eV": 34, "3 eV": 12, "5 eV": 2.9}, "plasmonic_quality_−ε1/ε2_at_633_nm": 0.24, "colour_CIELAB": {"L*": 86, "a*": -2, "b*": 2, "C*": 2}, "sunlight_absorbed_by_an_opaque_piece_percent": 36, "daylight_through_a_10_nm_film_percent": 14, "width_of_hyperbolic_range_eV": 0.0, "absorption_of_a_small_sphere_in_water_um2_per_um3": {"400 to 700 nm": 12, "700 to 1350 nm": 2.9}, "mean_interband_ε2_from_800_to_2500_nm": 36}, "ground_state": {"method": "r²SCAN", "program": "dft", "energy_above_hull_meV_per_atom": 25, "magnetic_order": "none"}, "notes_on_the_results": {"notes": ["The free electrons' plasma energy is 2.54 eV (2.7 along a, 2.6 along b and 2.2 along c). The plasmon is given for light polarised along a, where the crystal conducts best. That polarisation's ε₁ first rises through zero at 0.35 eV, but with an ε₂ of 51 that is too damped to count as a plasmon. The lowest zero that is sharp, or has little loss, is the plasmon at 10.97 eV.", "Up to 8 eV, the mean ε₂ of the transitions between bands has a local peak of 44 at 1.5 eV. For light polarised along a, the ε₂ of the transitions between bands is already over 1 at 0.3 eV, the lowest energy that is looked at, so no onset is given. A clear window, in which it stays under 1 just above the plasmon, is looked for only where the plasmon lies under 5 eV.", "At 633 nm, by axis, ε is −15 + 29i along a, 0.42 + 45i along b and −11 + 32i along c. Depending on the polarisation, it reflects 70% along a, 66% along b and 67% along c, a contrast of 4 points.", "The absorption of a small sphere of it in water has no strong, clear peak between 0.5 and 5 eV, but rises to 172 μm² per μm³ by 5 eV. The sphere's plasmon needs ε₁ near −3.5 and a small ε₂.", "From 1.51 eV to 1.96 eV, ε₁ is negative for one polarisation and positive for another, and that is the widest of several such stretches. But to count as hyperbolic it has to be larger in size than ε₂ in both, and no such range is 0.05 eV wide. Within that stretch it comes nearest at 1.74 eV, where ε is −15 + 41i along a, 14 + 39i along b and −1.7 + 37i along c."]}, "run_times": {"this_property": ["r²SCAN single point with independent-particle optics (16 atoms, 144 k-points, 72-point k-mesh for the optics, 236 bands, k·p interpolation between the k-points): 69 s on 16 vCPUs (AMD EPYC)."]}}